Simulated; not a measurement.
{"material": "ZrO2 with Ba on 3.12% of the cation sites and compensating vacancies on 1.56% of the O sites, as a (111) film at -1% biaxial strain", "series": ["Fluorite oxides with 1 Ba on cation sites and 1 anion vacancy, in a cell of 32 formula units, as a (111) film at -1% strain: the host changes", "ZrO2 with 1 X on cation sites and 1 anion vacancy, in a cell of 32 formula units, as a (111) film at -1% strain: the element X changes", "ZrO2 with 1 Ba on cation sites and 1 anion vacancy, in a cell of 32 formula units, as a (111) film: the strain changes"], "method": "Plane-wave PAW DFT in our DFT code, with static nuclei, in a neutral periodic cell of 32 formula units, Zr31BaO63. Structures were searched with the learned potential PET-MAD, which also proposed the steps, and relaxed on r²SCAN+rVV10's forces at the k-point (¼, ¼, ¼). Values in r²SCAN, PBEsol and LDA are each relaxed again in that functional, on its own lattice, and HSE06's are single points on the r²SCAN+rVV10 structures. Energies, gaps and charges are taken on four k-points that include Γ, after a search for lower electronic states, which also tries spin in the main method, and in the others if the gap is narrow. A gap is between the last filled and the first empty level there, a defect's included. The smooth cutoff is centred at 570 eV, or 510 eV in HSE06. The film is a bulk cell with no surfaces, whose plane is held at this strain from the same composition's stress-free polar phase (positive is tensile). It can stretch and shear out of that plane. The polar phase's long axis is a, its polar and spacer layers alternate along b, and its polar axis is c. Space groups are those of the pure oxides. Each phase was tested for a plateau by relaxing its atoms further, towards 0.001 eV/Å, and then its cell if they moved, and any fall of over 0.5 meV per formula unit was kept. The cations are in one fixed quasi-random arrangement. Coordinations are Hoppe's effective ones, with their weighted bond lengths. PET-MAD tried each compensating vacancy or guest anion on each site in turn, separately in each stress-free phase. The search for the tetragonal phase leans against forms in which Hf and Zr lose their eighth bond, and of two searches for a sevenfold phase, one that keeps it whole is preferred to one that half collapses. Each rival phase is clamped to the same plane, in the lowest of the orientations that fit it best. The polar phase has the film's named orientation, and is listed again in its own lowest one, which is the fair match for its rivals. Lattices are in the first one's axes. The orientations that are tried follow the pure phase's shape and symmetry, so with dopants or vacancies an untried one can lie lower. The other methods keep the main one's orientations, which needn't be their lowest, as the functionals differ in how far they favour a denser one. A phase that wasn't found may last in an orientation that fits less well. Two cells' levels are lined up by the mean electrostatic potential at their O atoms. There is no vibrational, surface or interface energy.", "known_errors": ["The checks against measurements give mean differences, for r²SCAN+rVV10 unless another method is named. Our marks were set beforehand. A value's is in brackets, and changes between compositions or stresses have to be within 50% of their size, with 80% going the right way.", "The polar phase's lattice constants, against measured ones of HfO2 with Ce, Y or Zr and of ZrO2: 0.6% off on 16 values (mark 1%). This met our marks.", "The HSE06 gap, against a film of Hf0.5Zr0.5O2: 6% too high on 1 value (mark 10%). This met our marks.", "The tetragonal phase's energy over the monoclinic's at 0 K, against the heats of that change in hot HfO2 and ZrO2: 28% too high on 2 values (mark 30%); the change is 98% off. This missed our marks.", "Whether the dopants with which one lab found a high remanent polarisation (Y, La, Sr, Ba, Nd, Sm and Er) favour polar over monoclinic HfO2, at 6.25%, more than those with a low one (Al, Ga, In, Mg, Co and Ni): 42 of 42 pairs go the right way. This met our marks. The order within either group wasn't tested.", "Which way HfO2's phases move with more Y, Sr, Ba, Mg or Ce, against experiment: 5 of 6 go the right way. This met our marks. The wrong one is Mg's.", "Other dopants weren't checked, nor the effects of vacancies or strain.", "VASP's r²SCAN+rVV10 differs by 6% on 23 energies (of 36 meV per formula unit on average).", "In undoped crystals, on 33 energies (of 47 meV per formula unit on average), the differences from the RPA are 6% for r²SCAN+rVV10, 33% for r²SCAN, 13% for PBEsol, 35% for LDA and 50% for HSE06.", "A doped cell's stress-free phases are searched twice, the second time harder. So a lower form may remain.", "Another quasi-random arrangement of the dopants changed 84 energies between phases by 24% on average, and 28 meV per formula unit at most."], "phases": {"polar orthorhombic (Pca2₁)": {"search": "PET-MAD relaxed 17 starts, of which 17 kept this phase, and r²SCAN+rVV10 refined 1.", "lowest_sites_found": [{"what": "anion vacancy", "bonded_sites": ["Ba", "Zr", "Zr"], "nearest_dopant_A": 2.0}]}, "monoclinic (P2₁/c)": {"search": "PET-MAD relaxed 18 starts, of which 18 kept this phase, and r²SCAN+rVV10 refined 2.", "not_found": "In r²SCAN+rVV10 it relaxed to a structure nearer to the tetragonal phase. It ended 0.20 Å rms from the pure tetragonal phase, with 1 atom over 0.7 Å from its sites, and 10% of the way to the polar phase. That end lies at +22.5 meV per formula unit from the polar phase."}, "antipolar orthorhombic (Pbca)": {"search": "PET-MAD relaxed 19 starts, of which 19 kept this phase, and r²SCAN+rVV10 refined 2.", "lowest_sites_found": [{"what": "anion vacancy", "bonded_sites": ["Ba", "Zr", "Zr"], "nearest_dopant_A": 2.0}]}, "tetragonal (P4₂/nmc)": {"search": "PET-MAD relaxed 27 starts, of which 27 kept this phase, and r²SCAN+rVV10 refined 3.", "lowest_sites_found": [{"what": "anion vacancy", "bonded_sites": ["Ba", "Zr", "Zr", "Zr"], "nearest_dopant_A": 2.1}]}, "best-oriented polar": {"search": "PET-MAD relaxed 21 starts, of which 21 kept this phase, and r²SCAN+rVV10 refined 2."}, "non-polar orthorhombic (Pbcn)": {"not_found": "It wasn't found without stress, so it wasn't tried as a film."}}, "run_times": ["one phase's search with PET-MAD, and its r²SCAN+rVV10 relaxations in our DFT code, 5 runs (95 atoms): 400 to 1,063 s each on 4 vCPUs (AMD EPYC).", "one phase's search with PET-MAD, and its r²SCAN+rVV10 relaxations in our DFT code, 5 runs (95 atoms): 561 to 2,059 s each on 8 vCPUs (AMD EPYC).", "tighter r²SCAN+rVV10 relaxations of the phases in our DFT code, 5 runs (95 atoms): 66 to 124 s each on 8 vCPUs (Intel Xeon).", "one phase's r²SCAN+rVV10 relaxations in our DFT code as a clamped film, with starts and steps from PET-MAD, 5 runs (95 atoms): 132 to 1,001 s each on 8 vCPUs (AMD EPYC, Intel Xeon).", "r²SCAN+rVV10 single points in our DFT code, with a search for lower electronic states and Bader charges (95 atoms): 3,733 s on 8 vCPUs (Intel Xeon).", "the phases, bands and saddle relaxed again in r²SCAN, in our DFT code, with steps from PET-MAD (95 atoms): 1,338 s on 8 vCPUs (Intel Xeon).", "tighter r²SCAN relaxations of the phases in our DFT code (95 atoms): 359 s on 8 vCPUs (Intel Xeon).", "r²SCAN single points in our DFT code, with a search for lower electronic states (95 atoms): 830 s on 8 vCPUs (Intel Xeon).", "the phases, bands and saddle relaxed again in PBEsol, in our DFT code, with steps from PET-MAD (95 atoms): 773 s on 8 vCPUs (Intel Xeon).", "tighter PBEsol relaxations of the phases in our DFT code (95 atoms): 325 s on 8 vCPUs (Intel Xeon).", "PBEsol single points in our DFT code, with a search for lower electronic states (95 atoms): 115 s on 8 vCPUs (Intel Xeon).", "the phases, bands and saddle relaxed again in LDA, in our DFT code, with steps from PET-MAD (95 atoms): 1,092 s on 8 vCPUs (Intel Xeon).", "tighter LDA relaxations of the phases in our DFT code (95 atoms): 164 s on 8 vCPUs (Intel Xeon).", "LDA single points in our DFT code, with a search for lower electronic states (95 atoms): 392 s on 8 vCPUs (Intel Xeon).", "HSE06 single points in our DFT code, with a search for lower electronic states (95 atoms): 4,686 s on 16 vCPUs (Intel Xeon)."]}